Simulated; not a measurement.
{"formula": "SrIr2P2", "space_group": "P3_221", "property": "Pockels effect", "method": {"name": "r²SCAN perturbation theory for χ⁽²⁾, the Raman tensors, the Born charges and the vibrations at Γ, in a clamped cell at 0 K and at low optical frequency", "program": "The DFT code, with our own scripts for combining those by Veithen, Gonze and Ghosez's formula", "known_error": "The error of these figures isn't known, since our tests against measurement counted no such run."}, "notes": ["The values leave out spin–orbit coupling.", "The remaining notes are on the crystal's structure and ground state.", "The ground state's two gaps alone don't show whether spin–orbit coupling has inverted the bands.", "With spin–orbit coupling a gap in r²SCAN is usually too narrow, unless the bands are inverted, so it needn't be nearer the real one than the gap without."], "caution": "Some of these results are doubtful; see the notes after them.", "structure": {"cell": {"a": 6.729, "c": 7.11}, "sites": [["Sr", "3a", 0.3997, 0, "2/3"], ["Ir", "3a", 0.8707, 0, "2/3"], ["Ir", "3b", 0.4902, 0, "1/6"], ["P", "6c", 0.1232, 0.7839, 0.0422]], "relaxed_in": "r²SCAN", "starting_structure": "a calculated one from the Materials Project"}, "values": {"largest_r_pm_per_V": null, "largest_n3r_pm_per_V": null, "largest_n3r_over_the_permittivity_along_the_field_pm_per_V": null}, "ground_state": {"method": "r²SCAN", "program": "dft", "energy_above_hull_meV_per_atom": 0, "magnetic_order": "none"}, "notes_on_the_results": {"notes": ["This run failed a check, so its figures are only in these notes, as calculated, and aren't given as values. In r²SCAN the least direct gap is only 0.38 eV, under our limit of 0.7 eV, below which a response of third order depends strongly on the gap, and may not be converged.", "The electrons' response keeps r²SCAN's own gap, which is about 0.5 eV on its k-mesh, though a mesh can miss the band edges. The cell is clamped, as above its acoustic resonances, so the part that a piezoelectric strain adds is left out.", "r in pm/V, with its electrons' and its ions' parts in brackets, and x along a and z along c: r₁₁ = −2.71 (−2.09, −0.61), r₄₁ = −0.39 (0.00, −0.39), and symmetry gives the rest.", "The largest coefficient for any polarisation of the light and direction of the field is 2.76 pm/V, for light polarised at θ = 82° from z and φ = 30° from x, and a field along b. The clamped permittivity along that field is 41.3.", "Of that coefficient, taken as positive, the electrons give +2.05 pm/V and the ions +0.71. The ions' largest parts come from the vibrations at 98 cm⁻¹ (+0.25 pm/V, with its kinetic energy 92% on Ir), 342 cm⁻¹ (+0.24 pm/V, with 90% on P) and 176 cm⁻¹ (+0.14 pm/V, with 91% on Ir).", "The electrons' refractive index n at low frequency is 5.513 for light polarised across c and 6.115 along it. A field E changes the refractive index n by −n³rE/2.", "The product n³r reaches 467 pm/V, for about the same light and field as r.", "The ratio of n³r to the clamped permittivity along the field reaches 11.3 pm/V, for about the same light and field as r.", "The remaining notes are on the crystal's structure and ground state.", "In r²SCAN, a gap as narrow as this crystal's is often half the real one, or less."]}, "run_times": {"this_property": ["r²SCAN DFPT Raman tensors and χ⁽²⁾ with their ground state (15 atoms, 4×4×4 k-mesh, 6×6×6 k-mesh for the density and further k-points of its own for the field's response): 42 min on 16 vCPUs (AMD EPYC).", "r²SCAN DFPT Γ-point phonons, permittivity and Born charges with their ground state (15 atoms, 144 k-points, further k-points of its own for the field's response): 3.0 min on 16 vCPUs (AMD EPYC).", "Together these used 12 vCPU-hours."]}}